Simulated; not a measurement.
{"formula": "GdErH2I4", "space_group": "P-6m2", "property": "refractive index and optical absorption", "method": {"name": "r²SCAN+rVV10 by independent particles, moved to HSE06's gap, without excitons, local fields, phonons or spin–orbit coupling", "program": "our DFT code", "known_error": "We have no test on magnets or with 4f electrons held in the core, and in our tests on 54 other crystals with direct gaps over 1.2 eV, it missed the refractive index measured below the gap by 3% on average."}, "notes": ["Spin–orbit coupling, which is left out, may change the gap and this spectrum.", "Spin–orbit coupling, which is left out, may lower the onsets.", "The onsets share the error of HSE06's gap. In our tests on six semiconductors with 4f electrons in the core, HSE06's gap was narrower than the measured one, mostly an edge of absorption, by 0.35 eV on average and by up to 0.6.", "The remaining notes are on the crystal's structure and ground state.", "Er is calculated as trivalent, with its 4f electrons held in the core, so their moment and levels are left out. Its PAW file is pslibrary's, regenerated with an added f projector that was set by agreement with VASP.", "The gap in r²SCAN+rVV10 is usually too narrow, but the 4f levels that are left out, above all Pr's and Tb's, can really lie inside a wide gap, and make the real one narrower still.", "r²SCAN+rVV10 can choose the wrong magnetic order, or give one to a crystal that really has none."], "caution": "Some of these results are doubtful; see the notes after them.", "values": {"refractive_index_at_long_wavelengths": 2.24, "electronic_permittivity": 5.0, "refractive_index_at_589_nm": 2.32, "refractive_index_at_589_nm_by_polarisation": {"across c": 2.32, "along c": 2.3}, "birefringence_at_long_wavelengths": 0.018, "birefringence_at_589_nm": 0.026, "abbe_number": 22, "onset_of_direct_absorption_at_1_per_μm_eV": 4.21, "onset_above_band_gap_eV": 0.55, "onset_of_direct_absorption_at_10_per_μm_eV": 4.71, "direct_absorption_at_589_nm_per_μm": 0, "efficiency_of_an_ideal_solar_cell_0.5_μm_thick_by_direct_absorption_percent": 0.1}, "structure": {"cell": {"a": 3.978, "c": 15.422}, "sites": [["Gd", "1a", 0, 0, 0], ["Er", "1b", 0, 0, 0.5], ["H", "1c", "1/3", "2/3", 0], ["H", "1f", "2/3", "1/3", 0.5], ["I", "2h", "1/3", "2/3", 0.3653], ["I", "2i", "2/3", "1/3", 0.1385]], "relaxed_in": "r²SCAN+rVV10", "starting_structure": "a calculated one from the Open Quantum Materials Database"}, "ground_state": {"method": "r²SCAN+rVV10", "program": "our DFT code", "energy_above_hull_meV_per_atom": 1, "magnetic_order_without_the_4f_moments_of_Er": "antiferromagnetic"}, "notes_on_the_results": {"notes": ["Every transition is moved up by 1.14 eV, which makes the least direct gap 3.82 eV, as in HSE06. The band gap in HSE06 is 3.65 eV, and without phonons nothing is absorbed between the two.", "The transition across r²SCAN+rVV10's least direct gap is weak: its Kane energy 2|p|²/m is 0.03 eV, as a mean over polarisations (0.04 across c and 0.00 along c). That is summed over the 2 transitions within about 0.03 eV of the lowest. The first transition at that point whose mean Kane energy is 1 eV or more lies 0.91 eV higher.", "Direct absorption that is under 1 per μm, but can still matter in a thick piece, begins at the least direct gap of 3.82 eV.", "Some polarisation reaches 1 per μm at 3.93 eV, but from 4.02 to 4.19 eV none does, and only at 4.23 eV do they all. By axis, it is first reached at 4.19 eV across c and 3.93 eV along c. In between, the strongest absorption falls back to 0.55 per μm, at 4.10 eV.", "Up to 11 eV, the mean ε₂, smoothed by 0.1 eV, has peaks of 9.6 at 6.5 eV, 9.7 at 7.4 eV and 5.1 at 9.9 eV.", "In a magnet one shift for all transitions is crude, and those within an ion's own shell, which colour many such crystals, are missing. Local fields would lower the index and the absorption most for light polarised perpendicular to its layers. In our tests on four layered semiconductors, that index less the one within the layers was 0.2 to 0.6 too high, so a large birefringence may be half the real one, and a small one many times too small or of the wrong sign. If p, d or f levels of I form a band edge, spin–orbit coupling mixes them, which can brighten a weak or forbidden transition, though not one that parity forbids, and can shrink the spread between polarisations. The 4f electrons of Er are held in the core, so every transition from or to them is missing, and the real crystal can absorb light below these onsets. r²SCAN+rVV10 misplaces the f levels of Gd, so the transitions from or to them are unreliable.", "A weaker band lies below the main absorption, and the onset at 1 per μm may be either's."]}, "run_times": {"this_property": ["Our DFT code, HSE06 single point with band energies (32 atoms, 9 k-points, bands at 6 k-points, spin-polarised): 16 min on 32 vCPUs (Intel Xeon).", "Our DFT code, r²SCAN+rVV10 single point with independent-particle optics, 2 runs (32 atoms, 144 k-points, spin-polarised): 4.6 min (1 k-point for the optics, 134 empty bands) and 3.9 h (220 empty bands, k·p interpolation between the k-points) on 16 vCPUs (Intel Xeon).", "Together these used 72 vCPU-hours."]}}